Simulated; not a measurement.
{"formula": "Li2PdO3", "space_group": "C2/m", "property": "orbital make-up of the electronic states", "method": {"name": "r²SCAN, with Löwdin's projections of the states", "program": "our DFT code", "known_error": "In our tests on 61 crystals, our DFT code and VASP agreed within 0.05 eV on a centre and 1 point on a share nine times in ten, but another choice of orbitals often changes a share by 10 to 60% of itself, and typically moves a centre by 0.1 eV, or by 0.3 for an early metal's d and 0.7 for a metal's p."}, "notes": ["Our DFT code projects the states on free atoms' orbitals, made orthogonal by Löwdin's method, and our own script averages over energy, so counts and shares are approximate.", "A shell's centre is the mean energy of the middle 80% of its filled states, over all its element's atoms, and its marks are the means around their 10% and 90% points. Its count includes its share of the bonds, so a formally empty shell has one too.", "What a shell has below the lowest energy that is counted, as in the 2s bands of N, O and F, is left out, so its count can be short.", "Energies are from the valence-band top, and states are counted down to −12 eV. A shell may have gaps between its marks, so its centre is a mean and needn't be a level. Weight in a distant band can pull a mark far out, and the centre too.", "The shares of the highest filled and the lowest empty state are means over any states that are degenerate with them. Those within 0.3 eV can differ, since a flatter band nearby can outweigh that state.", "The rest of the states lies in shells that aren't named, such as most elements' outer s, or in no orbital, as between the atoms. Most metals' empty p shells aren't projected on, so their neighbours' counts and shares take in part of that weight.", "The remaining notes are on the crystal's structure and ground state.", "In our tests on compounds of Rh, Ir, Pd, Pt or Au with oxygen or a halogen, the gap in r²SCAN was typically 30 to 50% narrower than HSE06's, which may itself be too wide."], "values": {"filled_shells": {"Pd 4d": {"electrons_per_atom": 7.9, "centre_eV": -3.71, "lower_mark_eV": -5.9, "upper_mark_eV": -0.5}, "O 2p": {"electrons_per_atom": 5.0, "centre_eV": -2.76, "lower_mark_eV": -5.6, "upper_mark_eV": -0.5}}, "shares_within_0.3_eV_of_the_valence_band_top_percent": {"O 2p": 65, "Pd 4d": 32, "the rest": 3}, "shares_within_0.3_eV_of_the_conduction_band_bottom_percent": {"Pd 4d": 46, "O 2p": 42, "the rest": 11}, "shares_of_the_highest_filled_state_percent": {"O 2p": 68, "Pd 4d": 29, "the rest": 2}, "shares_of_the_lowest_empty_state_percent": {"Pd 4d": 48, "O 2p": 38, "the rest": 14}}, "structure": {"cell": {"a": 5.111, "b": 8.839, "c": 5.073, "beta": 109.66}, "sites": [["Li", "2a", 0, 0, 0], ["Li", "2d", 0, 0.5, 0.5], ["Li", "4g", 0, 0.3365, 0], ["Pd", "4h", 0, 0.1667, 0.5], ["O", "4i", 0.2314, 0, 0.7366], ["O", "8j", 0.2484, 0.1738, 0.2661]], "relaxed_in": "r²SCAN", "starting_structure": "a calculated one from the Materials Project"}, "ground_state": {"method": "r²SCAN", "program": "our DFT code", "energy_above_hull_meV_per_atom": 0, "magnetic_order": "none"}, "run_times": {"this_property": ["Our DFT code, r²SCAN single point with density of states (12 atoms, 6×6×6 k-mesh, 2,028-point k-mesh for the density of states): 36 s on 16 vCPUs (Intel Xeon)."]}}